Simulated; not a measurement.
{"formula": "Sr3Th3PuN8", "space_group": "R-3m", "property": "magnetic ground state among collinear orders", "method": {"name": "r²SCAN", "program": "dft", "known_error": "On compounds of Ce, Yb and the actinides in our tests, it told rightly whether a magnet has a net moment or is an antiferromagnet in 29 of 41, and gave moments to 30 of 43 that have no magnetic order."}, "notes": ["The moments are spins alone, and a site's is that within a sphere whose radius is about 0.4 of its atom's shortest bond.", "A label such as N2 counts that element's sites, in the structure's order.", "The values with spin–orbit coupling rest on a further run, with no atom moved and the spins started along c. All the others leave it out. A small change in an actinide's spin doesn't show that the coupling matters little.", "A partly filled 5f shell has several states in r²SCAN, and a calculation can end in one that is up to 0.1 eV per atom above the lowest, with another gap and another ranking of the magnetic orders.", "The moments on plutonium are the spins alone, without the orbital moment, which opposes the spin and is usually as large or larger. The real moments on plutonium, and their order, may be quite different, or they may vanish.", "r²SCAN puts the filled 5f levels of plutonium too high and the empty ones too low, so the real gap may be much wider than r²SCAN's."], "caution": "Some of these results are doubtful; see the notes after them.", "values": {"magnetic_order": "antiferromagnetic", "kind_of_order_is_decided_in_this_method": true, "net_moment_μB_per_formula_unit": 0.0, "site_moments_μB": {"Pu": [2.33, -2.33], "N2": [0.12, -0.12, 0.04, -0.04]}, "with_spin_orbit": {"sizes_of_spin_moments_μB": {"Pu": 2.09}}, "without_it_on_the_same_k_points": {"sizes_of_spin_moments_μB": {"Pu": 2.33}}, "list_of_orders_from_another_structure_or_filling": [{"order": "spins opposed in 2/3 of the Pu–Pu pairs at 7.31 Å and 1/3 at 7.35 Å", "energy_meV_per_magnetic_atom": -206}, {"order": "the ground state's order (spins opposed in 2/3 of the Pu–Pu pairs at 7.31 Å and 2/3 at 7.35 Å)", "energy_meV_per_magnetic_atom": -177}, {"order": "parallel spins", "energy_meV_per_magnetic_atom": 0}, {"order": "spins opposed in none of the Pu–Pu pairs at 7.31 Å and all at 7.35 Å", "energy_meV_per_magnetic_atom": 16.9}]}, "structure": {"cell": {"a": 7.303, "c": 18.101}, "sites": [["Sr", "9d", 0.5, 0, 0.5], ["Th", "9e", 0.5, 0, 0], ["Pu", "3a", 0, 0, 0], ["N", "6c", 0, 0, 0.2623], ["N", "18h", 0.1498, 0.8502, 0.0618]], "relaxed_in": "r²SCAN", "starting_structure": "a calculated one from the Alexandria database"}, "ground_state": {"method": "r²SCAN", "program": "dft", "energy_above_hull_meV_per_atom": 73}, "notes_on_the_results": {"notes": ["By their coarse meshes of k-points, the list's energies can be several meV off.", "Spins are opposed in 2/3 of the Pu–Pu pairs at 7.30 Å and in 2/3 at 7.36 Å. The spins form alternating (012) layers, 5.2 Å apart. With its spins parallel, the net moment is 2.00 μB per formula unit, which counts the spin outside the spheres too.", "This is the lowest state found from seven collinear starts. The list's distances and energies, per Pu, are from rougher runs with fewer k-points, on the structure to which parallel spins first relaxed. With the two compared states relaxed and with the full k-points, this state lies 2.9 meV per Pu below parallel spins. The order that is lowest in the list ends 0.2 meV per Pu above this one. The list leaves out the state without moments, which lies at +329. In the list, the states at 0 and +16.9 are metals.", "Parallel spins gain 207 meV per Pu on leaving the crystal's symmetry, under which the electrons share a degenerate level's orbitals equally. That comes from filling some of those orbitals rather than others, together with the distortion, and mostly from the filling if the atoms hardly move. The comparison of the orders allows for it.", "Spin–orbit coupling, which the search of orders leaves out, splits an f shell's levels by itself, so the real crystal may gain nothing by distorting.", "In its magnetic order, a distortion strains the crystal by up to 0.6% and shifts atoms by up to 0.06 Å, which is averaged out in the structure that is given. Before that averaging, Pu has 6 N (4 at 2.17 and 2 at 2.27 Å).", "The list is from before parallel spins gained 207 meV per Pu, so its differences hold much of that gain, and aren't couplings of the spins."]}}